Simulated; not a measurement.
{"formula": "In2AsSe", "space_group": "P4/mmm", "property": "orbital make-up of the electronic states", "method": {"name": "r²SCAN, with Löwdin's projections of the states", "program": "our DFT code", "known_error": "In our tests on 61 crystals, our DFT code and VASP agreed within 0.05 eV on a centre and 1 point on a share nine times in ten, but another choice of orbitals often changes a share by 10 to 60% of itself, and typically moves a centre by 0.1 eV, or by 0.3 for an early metal's d and 0.7 for a metal's p."}, "notes": ["Our DFT code projects the states on free atoms' orbitals, made orthogonal by Löwdin's method, and our own script averages over energy, so counts and shares are approximate.", "A shell's centre is the mean energy of the middle 80% of its filled states, over all its element's atoms, and its marks are the means around their 10% and 90% points. Its count includes its share of the bonds, so a formally empty shell has one too.", "Energies are from the Fermi level, and states are counted down to −17 eV. A shell may have gaps between its marks, so its centre is a mean and needn't be a level. Weight in a distant band can pull a mark far out, and the centre too.", "Densities of states are of both spins, and are converged to about 5%, except beside narrow peaks and in dips. Those at the Fermi level are averaged over about 0.1 eV, so beside a steep edge they take in its tail.", "The rest of the states lies in shells that aren't named, such as most elements' outer s, or in no orbital, as between the atoms.", "These states are calculated without spin–orbit coupling, which would split In 5p and Se 4p."], "values": {"filled_shells": {"In 5s": {"electrons_per_atom": 1.2, "centre_eV": -5.11, "lower_mark_eV": -9.3, "upper_mark_eV": -1.0}, "In 5p": {"electrons_per_atom": 1.5, "centre_eV": null, "lower_mark_eV": null, "upper_mark_eV": -1.4}, "As 4s": {"electrons_per_atom": 1.6, "centre_eV": -10.66, "lower_mark_eV": -11.9, "upper_mark_eV": -5.7}, "As 4p": {"electrons_per_atom": 3.7, "centre_eV": -2.88, "lower_mark_eV": -6.2, "upper_mark_eV": -1.0}, "Se 4p": {"electrons_per_atom": 4.5, "centre_eV": -3.83, "lower_mark_eV": -6.4, "upper_mark_eV": -1.6}}, "states_at_the_fermi_level_per_eV_per_atom": 0.22, "mean_states_per_eV_per_atom_in_ranges_from_the_fermi_level": {"−1.5 to 0 eV": 0.32, "−0.3 to 0 eV": 0.2, "0 to 0.3 eV": 0.26, "0 to 1.5 eV": 0.31}, "shares_at_the_fermi_level_percent": {"In 5s": 39, "In 5p": 22, "Se 4p": 16, "As 4p": 16, "As 4s": 2, "the rest": 4}, "states_at_the_fermi_level_per_eV_per_atom_of_its_element": {"In 5s": 0.17, "In 5p": 0.096, "As 4s": 0.018, "As 4p": 0.14, "Se 4p": 0.14}}, "structure": {"cell": {"a": 4.076, "c": 5.715}, "sites": [["In", "1a", 0, 0, 0], ["In", "1d", 0.5, 0.5, 0.5], ["As", "1b", 0, 0, 0.5], ["Se", "1c", 0.5, 0.5, 0]], "relaxed_in": "r²SCAN", "starting_structure": "a calculated one from the Alexandria database"}, "ground_state": {"method": "r²SCAN", "program": "our DFT code", "energy_above_hull_meV_per_atom": 122, "magnetic_order": "none"}, "notes_on_the_results": {"notes": ["Part of In 5p lies far down, among the s bands, which pull its lower mark down to −13.2 eV, and can pull its centre too, which comes out at −5.51 eV, so neither is given as a value.", "Within 1.5 eV of the Fermi level the density of states, per eV and atom and averaged over about 0.1 eV, is highest (0.60) at the lower end of that range. Within 1.5 eV of the Fermi level it is lowest (0.20) at −0.25 eV."]}, "run_times": {"this_property": ["Our DFT code, r²SCAN single point with density of states (4 atoms, 486 k-points, 3,072-point k-mesh for the density of states): 23 s on 4 vCPUs (AMD EPYC)."]}}